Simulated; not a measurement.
{"formula": "Sr2Mg(OH)6", "space_group": "P2_1/c", "property": "spin–orbit splittings at the band edges", "method": {"name": "r²SCAN with spin–orbit coupling", "program": "dft", "known_error": "In our tests on 11 semiconductors with no atom heavier than tellurium, r²SCAN's split-off energies were typically 5% under the measured ones (in Carrier and Wei, arXiv:cond-mat/0403409), while its gaps are usually too narrow, and its spin splittings have had only one test against measurement (Sakano et al., arXiv:1205.3005)."}, "notes": ["The bands, and so the gap, were made self-consistent with spin–orbit coupling, with no atom moved.", "The crystal has an inversion, which with time reversal keeps every level twofold, so no band's spins are split.", "The remaining notes are on the crystal's structure and ground state.", "The gap in r²SCAN is typically 20 to 30% too narrow, by our tests."], "structure": {"cell": {"a": 5.781, "b": 6.132, "c": 9.868, "beta": 125.14}, "sites": [["Sr", "4e", 0.2771, 0.073, 0.748], ["Mg", "2a", 0, 0, 0], ["O", "4e", 0.147, 0.0268, 0.2486], ["O", "4e", 0.2238, 0.7191, 0.0501], ["O", "4e", 0.3592, 0.2007, 0.0514], ["H", "4e", 0.2758, 0.1853, 0.4681], ["H", "4e", 0.3027, 0.5742, 0.8118], ["H", "4e", 0.3043, 0.699, 0.9885]], "relaxed_in": "r²SCAN", "starting_structure": "a guess, made by putting other elements into another crystal's structure, and relaxing or resizing it with learned potentials"}, "values": {"r²SCAN_gap_without_the_coupling_eV": 5.31, "r²SCAN_gap_with_the_coupling_eV": 5.3, "valence_top_at": "Γ", "conduction_bottom_at": "Γ", "valence_spin_splitting_meV": 0, "valence_spin_splitting_coefficient_α_eV_Å": 0, "conduction_spin_splitting_meV": 0, "conduction_spin_splitting_coefficient_α_eV_Å": 0}, "ground_state": {"method": "r²SCAN", "program": "dft", "energy_above_hull_meV_per_atom": 0, "magnetic_order": "none"}, "notes_on_the_results": {"notes": ["Without the coupling, neither edge is a threefold level that lies clear of the other bands, so no split-off energy is given."]}, "run_times": {"this_property": ["r²SCAN+SOC single point with band energies (30 atoms, 36 k-points, with a search for the band edges over many further k-points): 14 s on 16 vCPUs (AMD EPYC)."]}}